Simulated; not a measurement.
{"formula": "Mg7In2Ga", "space_group": "P3m1", "property": "optical response and colour of a metal", "method": {"name": "r²SCAN", "program": "dft", "known_error": "In our tests on 21 metals, its reflectance near 633 nm missed the measured one by 4 percentage points in the median, but by 19 to 28 in copper, TiN and AuAl₂, and in an earlier test by 38 in VN."}, "notes": ["The spectrum is that of independent particles, without local fields or spin–orbit coupling. The free electrons' damping isn't calculated, but taken as 0.1 eV. The transitions between bands are smeared by 0.1 eV, and their lifetimes, which would smooth peaks and dips, are left out.", "A reflectance is a flat surface's at normal incidence, and the colour is that of its mirror reflection in daylight. They and ε are means over polarisations. The film is free-standing and has that mean ε, and the sunlight is AM1.5G. The sphere is far smaller than the wavelength, and a value for a range is a mean over photon energy.", "The lowest plasmon is taken as the first energy at which ε₁ rises through zero with an ε₂ under 2, or under 5 if that zero is sharp. The strongest peak of energy loss can lie far higher. Over 8 eV ε₁ often grazes zero, so the plasmon can be many eV wide, and another zero could have counted. Its energy hasn't been tested against measurement."], "structure": {"cell": {"a": 4.798, "c": 11.667}, "sites": [["Mg", "1a", 0, 0, 0], ["Mg", "1a", 0, 0, 0.2536], ["Mg", "1a", 0, 0, 0.5155], ["Mg", "1b", "1/3", "2/3", 0.1442], ["Mg", "1b", "1/3", "2/3", 0.677], ["Mg", "1c", "2/3", "1/3", 0.347], ["Mg", "1c", "2/3", "1/3", 0.847], ["In", "1a", 0, 0, 0.7583], ["In", "1b", "1/3", "2/3", 0.4144], ["Ga", "1c", "2/3", "1/3", 0.0963]], "relaxed_in": "r²SCAN", "starting_structure": "a calculated one from the Alexandria database"}, "values": {"unscreened_plasma_energy_of_free_electrons_eV": 4.6, "least_unscreened_plasma_energy_over_polarisations_eV": 4.12, "polarisation_of_plasmon_and_onset": "across c", "lowest_plasmon_eV": 11.43, "interband_onset_eV": null, "reflectance_percent": {"450 nm": 77, "550 nm": 74, "633 nm": 70, "650 nm": 68}, "permittivity_at_633_nm": {"ε1": 7.3, "ε2": 68}, "interband_ε2": {"0.5 eV": 47, "0.75 eV": 18, "1 eV": 12, "1.25 eV": 11, "1.5 eV": 11, "2 eV": 66, "3 eV": 12, "5 eV": 1.8}, "colour_CIELAB": {"L*": 89, "a*": -2, "b*": -2, "C*": 3}, "sunlight_absorbed_by_an_opaque_piece_percent": 35, "daylight_through_a_10_nm_film_percent": 7, "width_of_hyperbolic_range_eV": 0.0, "absorption_of_a_small_sphere_in_water_um2_per_um3": {"400 to 700 nm": 6.8, "700 to 1350 nm": 4.9}, "mean_interband_ε2_from_800_to_2500_nm": 16}, "ground_state": {"method": "r²SCAN", "program": "dft", "energy_above_hull_meV_per_atom": 47, "magnetic_order": "none"}, "notes_on_the_results": {"notes": ["The free electrons' plasma energy is 4.60 eV (4.8 across c and 4.1 along c). The plasmon is given for light polarised across c, where the crystal conducts best. That polarisation's ε₁ first rises through zero at 1.21 eV, but with an ε₂ of 12 that is too damped to count as a plasmon. The lowest zero that is sharp, or has little loss, is the plasmon at 11.43 eV.", "Up to 8 eV, the mean ε₂ of the transitions between bands has a local peak of 67 at 2.0 eV. For light polarised across c, the ε₂ of the transitions between bands is already over 1 at 0.3 eV, the lowest energy that is looked at, so no onset is given. A clear window, in which it stays under 1 just above the plasmon, is looked for only where the plasmon lies under 5 eV.", "Between 0.5 and 5 eV, a small sphere of it in water absorbs with its most prominent peak at 1.19 eV, where its cross-section for each volume is 8.1 μm² per μm³ and ε is −1.3 + 13i for the polarisation that absorbs most. By 5 eV that cross-section has risen further, to 131. The sphere's plasmon needs ε₁ near −3.5 and a small ε₂.", "From 1.02 eV to 1.21 eV, ε₁ is negative for one polarisation and positive for another, and that is the widest of several such stretches. But to count as hyperbolic it has to be larger in size than ε₂ in both, and no such range is 0.05 eV wide. Within that stretch it comes nearest at 1.09 eV, where ε is −7.1 + 14i across c and 5.2 + 9.7i along c."]}, "run_times": {"this_property": ["r²SCAN single point with independent-particle optics (10 atoms, 243 k-points, 122 bands, k·p interpolation between the k-points): 90 s on 4 vCPUs (AMD EPYC)."]}}